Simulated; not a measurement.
{"formula": "La3Co3Sb", "space_group": "P2_1/m", "property": "relaxed structure and formation energy", "method": {"name": "r²SCAN", "program": "dft", "known_error": "On magnetic metals in our tests, it missed measured formation enthalpies by 0.08 eV per atom and volumes by 2% on average. Its competing phases and elements may have used any of our builds. Put on one zero, their energies agreed within 0.13 meV per atom in nine of ten, but about one magnetic run in fifty ended in another state."}, "notes": ["A learned potential took the relaxation's first steps, and DFT finished it. No distortion of lower symmetry was looked for, except any that an order of spins or orbitals brings, so the crystal may be unstable against one.", "The values with spin–orbit coupling rest on a further run, with no atom moved and the spins started along c. All the others leave it out.", "The hull is built from a list of measured and predicted phases of these elements, in the same method. Most of those were relaxed by a learned potential and then loosely by DFT, which in a few left the potential's cell as it was.", "In our tests the cohesive energies of 22 transition metals missed by 0.4 eV per atom on average, and a compound carries its elements' errors in proportion.", "The states at the Fermi level are averaged over about 0.1 eV.", "A label such as La1 counts that element's sites, in the structure's order.", "The formation energy is relative to double hcp La, ferromagnetic fcc Co (lower in r²SCAN than its usual form) and rhombohedral Sb.", "Our list of phases has no other structure of this formula, so none was compared.", "r²SCAN puts the magnetic metals Cr, Fe and Co too low in energy beside many of their compounds, so one that has been made can seem unstable, most of all where that element is among its competing phases. In our tests, the formation energies of CoSb, Co₂P, Zr₂Co, HfCo₂, FeGe, FeSi and Cr₃Si lay about 0.1 to 0.2 eV per atom above measured ones, but those of Pt's alloys with Cr or Fe (CrPt₃, FePt, FePt₃ and Fe₃Pt) lay about as far below.", "r²SCAN can give a metal moments that are too large, or that the real one lacks, and can choose the wrong order."], "structure": {"cell": {"a": 9.452, "b": 4.384, "c": 9.604, "beta": 119}, "sites": [["La", "2e", 0.0704, 0.25, 0.3924], ["La", "2e", 0.3155, 0.25, 0.9325], ["La", "2e", 0.6122, 0.25, 0.682], ["Co", "2e", 0.1357, 0.25, 0.1394], ["Co", "2e", 0.8649, 0.25, 0.0123], ["Co", "2e", 0.9733, 0.25, 0.8486], ["Sb", "2e", 0.6664, 0.25, 0.3311]], "relaxed_in": "r²SCAN", "before_relaxation": {"source": "a calculated one from the Alexandria database", "space_group": "P6_3/m", "cell": {"a": 9.537, "c": 4.331}, "sites": [["La", "6h", 0.3829, 0.0684, 0.25], ["Co", "6h", 0.0071, 0.8621, 0.25], ["Sb", "2c", "1/3", "2/3", 0.25]]}}, "values": {"formation_energy_eV_per_atom": -0.367, "energy_above_hull_meV_per_atom": 124, "cohesive_energy_eV_per_atom": 4.44, "band_gap_eV": 0.0, "states_at_fermi_level_per_eV_per_atom": 0.66, "unenhanced_sommerfeld_coefficient_mJ_per_K2_per_mol_of_atoms": 1.56, "density_g_per_cm3": 6.82, "volume_Å3_per_atom": 24.86, "magnetic_order": "antiferromagnetic", "kind_of_order_is_decided_in_this_method": true, "net_moment_μB_per_formula_unit": 0.0, "formation_energy_with_spin_orbit_eV_per_atom": -0.369, "band_gap_with_spin_orbit_eV": 0.0, "states_at_fermi_level_with_spin_orbit_per_eV_per_atom": 0.66, "dimensions_of_bonding": 3, "is_polar": false, "nearest_neighbours_Å": {"Co–Co": 2.24, "La–Co": 2.78, "La–Sb": 3.38}, "neighbours": {"La1, La2 and La3": "4 Co at 2.78 to 3.20 Å, 3 Sb at 3.38 to 3.65 Å and 2 La at 3.68 to 3.79 Å", "Co1 and Co3": "6 Co at 2.24 to 2.64 Å and 4 La at 2.78 to 3.18 Å", "Co2": "6 Co (2 at 2.24 to 2.25 and 4 at 2.63 to 2.64 Å, the nearest two 66° apart) and 4 La (1 at 2.90, 2 at 2.98 and 1 at 3.20 Å)", "Sb": "9 La at 3.38 to 3.65 Å"}, "lowest_mixture_of_other_formulas": [{"formula": "La5CoSb2", "space_group": "Pbam", "share_of_atoms": 0.571, "formation_energy_eV_per_atom": -0.841, "structure_is_by_analogy": true}, {"formula": "LaCo3", "space_group": "R-3m", "share_of_atoms": 0.229, "formation_energy_eV_per_atom": -0.036, "structure_is_from": "Alexandria"}, {"formula": "LaCo13", "space_group": "Fm-3c", "share_of_atoms": 0.2, "formation_energy_eV_per_atom": -0.012, "structure_is_from": "the Materials Project"}], "energy_above_that_mixture_meV_per_atom": 124}, "notes_on_the_results": {"notes": ["The crystal's relaxation began in space group P6_3/m with 14 atoms in the primitive cell, and didn't keep that symmetry."]}, "run_times": {"relaxation_and_ground_state": ["The learned potential PET-OMat, first guess at the structure, which DFT may not use (14 atoms): 12 s on 4 vCPUs (AMD EPYC).", "r²SCAN single point, 2 runs (14 atoms): 34 s (144 k-points, light settings) and 35 s (54 k-points, spin-polarised) on 4 vCPUs (Intel Xeon).", "r²SCAN single point, 20 runs (spin-polarised): from 15 s (14 atoms, 144 k-points, light settings) to 5.4 min (28 atoms, 80 k-points, light settings) on 16 vCPUs (Intel Xeon), summing to 32 min.", "r²SCAN relaxation, 3 runs (spin-polarised): from 42 s (14 atoms, 144 k-points, 6 steps) to 7.6 min (28 atoms, 198 k-points, 14 steps) on 16 vCPUs (Intel Xeon), summing to 14 min.", "r²SCAN single point with band energies (28 atoms, 198 k-points, bands at 124 k-points, spin-polarised): 7.1 min on 16 vCPUs (Intel Xeon).", "r²SCAN single point with density of states (28 atoms, 30 k-points, 240-point k-mesh for the density of states, spin-polarised): 1.7 min on 16 vCPUs (Intel Xeon).", "r²SCAN+SOC single point with density of states (28 atoms, 30 k-points, 240-point k-mesh for the density of states): 10 min on 16 vCPUs (Intel Xeon).", "Together these used 18 vCPU-hours."]}}